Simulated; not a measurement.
{"formula": "Pb6S5", "space_group": "C2/m", "property": "electric field gradients and quadrupole couplings", "method": {"name": "r²SCAN+rVV10", "program": "dft", "known_error": "In our tests on 74 crystals, 83 quadrupole couplings of various elements lay typically 10% from the measured ones, and within 25% four times in five, though small ones can be far off."}, "notes": ["The gradients are for atoms at rest. Vzz is the tensor's principal value of largest size. A coupling is the size of eQVzz/h, for the isotope's tabulated quadrupole moment Q (Stone, IAEA, INDC(NDS)-0833, 2021). A site's number counts its element's sites in the structure's order.", "Spin–orbit coupling is left out, which can move the gradients at and beside Pb. In our tests it moved some heavy elements' by next to nothing, and Bi's in Bi₂Se₃ by over half.", "We haven't compared a gradient at Pb1 and Pb2 with measurement, so the known error doesn't cover it."], "caution": "Some of these results are doubtful; see the notes after them.", "values": {"sites": {"Pb1": {"Vzz_1e21_V_per_m2": -14.7, "asymmetry": 0.09}, "Pb2": {"Vzz_1e21_V_per_m2": -11.2, "asymmetry": 0.04}, "S1": {"Vzz_1e21_V_per_m2": 1.36, "asymmetry": 0.39, "Vzz_axis": "towards a neighbouring Pb", "isotope": "33S", "quadrupole_coupling_size_MHz": 2.29, "highest_NQR_line_MHz": 1.17}, "S2": {"Vzz_1e21_V_per_m2": 0.5, "asymmetry": 0.58, "Vzz_axis": "at 67° to its shortest bond (to Pb)", "isotope": "33S", "quadrupole_coupling_size_MHz": 0.838, "highest_NQR_line_MHz": 0.442}, "S3": {"Vzz_1e21_V_per_m2": 0.09, "asymmetry": 0.77, "Vzz_axis": "at 55° to its shortest bond (to Pb)", "isotope": "33S", "quadrupole_coupling_size_MHz": 0.152, "highest_NQR_line_MHz": 0.083}}}, "structure": {"cell": {"a": 7.131, "b": 12.358, "c": 7.203, "beta": 109.28}, "sites": [["Pb", "4i", 0.2595, 0, 0.748], ["Pb", "8j", 0.2384, 0.3404, 0.7402], ["S", "2a", 0, 0, 0], ["S", "4g", 0, 0.3262, 0], ["S", "4h", 0, 0.1658, 0.5]], "relaxed_in": "r²SCAN+rVV10", "starting_structure": "a calculated one from the Alexandria database"}, "ground_state": {"method": "r²SCAN+rVV10", "program": "dft", "energy_above_hull_meV_per_atom": 100, "magnetic_order": "none"}, "notes_on_the_results": {"notes": ["At S3, a coarser mesh of k-points changes the gradient by 8%.", "By Löwdin's projections, S1's p orbital along the axis of Vzz holds 1.53 electrons, and the two across it 1.55 each on average; S2's p orbital along the axis of Vzz holds 1.54 electrons, and the two across it 1.55 each on average; S3's p orbital along the axis of Vzz holds 1.56 electrons, and the two across it 1.55 each on average. These counts move charge from anions to cations, so they compare only between sites with like neighbours, and to about 0.03 electron. In our tests an imbalance of under 0.2 electron followed the gradient poorly.", "At Pb1 and Pb2, a coarser mesh of k-points may change the gradient by up to a quarter, or by 0.04 × 10²¹ V/m² where it is small.", "The remaining notes are on the crystal's structure and ground state.", "Spin–orbit coupling takes the ground state's density of states at the Fermi level from 0.05 to 0.11 per eV per atom."]}, "run_times": {"this_property": ["r²SCAN+rVV10 single point with electric field gradients, 2 runs (11 atoms): 9 s (288 k-points) and 14 s (648 k-points) on 16 vCPUs (AMD EPYC).", "r²SCAN+rVV10 single point (11 atoms, 288 k-points): 11 s on 16 vCPUs (AMD EPYC).", "Together these used 9.1 vCPU-minutes."]}}